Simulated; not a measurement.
{"formula": "ScZnGe", "space_group": "P6_3/mmc", "property": "electric field gradients and quadrupole couplings", "method": {"name": "r²SCAN", "program": "dft", "known_error": "In our tests on 74 crystals, 83 quadrupole couplings of various elements lay typically 10% from the measured ones, and within 25% four times in five, though small ones can be far off."}, "notes": ["The gradients are for atoms at rest. Vzz is the tensor's principal value of largest size. A coupling is the size of eQVzz/h, for the isotope's tabulated quadrupole moment Q (Stone, IAEA, INDC(NDS)-0833, 2021). A site's number counts its element's sites in the structure's order."], "caution": "Some of these results are doubtful; see the notes after them.", "structure": {"cell": {"a": 4.103, "c": 14.551}, "sites": [["Sc", "2a", 0, 0, 0], ["Sc", "2b", 0, 0, 0.25], ["Zn", "4f", "1/3", "2/3", 0.1531], ["Ge", "4f", "1/3", "2/3", 0.6108]], "relaxed_in": "r²SCAN", "starting_structure": "a calculated one, made by putting other elements into a structure from the Materials Project or the Crystallography Open Database and relaxing it with the learned potential PET-OMat"}, "values": {"sites": {"Sc1": {"Vzz_1e21_V_per_m2": -0.18, "asymmetry": 0.0, "Vzz_axis": "along c", "isotope": "45Sc", "quadrupole_coupling_size_MHz": 0.977, "highest_NQR_line_MHz": 0.209}, "Sc2": {"Vzz_1e21_V_per_m2": 0.69, "asymmetry": 0.0, "Vzz_axis": "along c", "isotope": "45Sc", "quadrupole_coupling_size_MHz": 3.64, "highest_NQR_line_MHz": 0.781}, "Zn": {"Vzz_1e21_V_per_m2": 1.77, "asymmetry": 0.0, "isotope": "67Zn", "quadrupole_coupling_size_MHz": 5.23, "highest_NQR_line_MHz": 1.57}, "Ge": {"Vzz_1e21_V_per_m2": -0.63, "asymmetry": 0.0, "isotope": "73Ge", "quadrupole_coupling_size_MHz": 2.97, "highest_NQR_line_MHz": 0.495}}}, "ground_state": {"method": "r²SCAN", "program": "dft", "energy_above_hull_meV_per_atom": 0, "magnetic_order": "none"}, "notes_on_the_results": {"notes": ["At Zn and Ge, a coarser mesh of k-points may change the gradient by up to a quarter, or by 0.04 × 10²¹ V/m² where it is small."]}, "run_times": {"this_property": ["r²SCAN single point with electric field gradients (12 atoms, 1,280 k-points): 11 s on 16 vCPUs (AMD EPYC).", "r²SCAN single point with electric field gradients (12 atoms, 576 k-points): 22 s on 4 vCPUs (AMD EPYC).", "Together these used 4.4 vCPU-minutes."]}}